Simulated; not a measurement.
{"formula": "K2SrP4O12", "space_group": "I-4", "property": "point defect", "of": {"defect": "Sr on K's site"}, "method": {"name": "HSE06 supercell at one k-point, with the atoms held where r²SCAN left them after a search in PBEsol, and corrected for its size", "program": "VASP 6.6.1, with our DFT code for the band gap and the permittivities, and pydefect 0.10.1 for the correction", "known_error": "This sort of defect wasn't checked systematically, but donors' levels deeper than 0.1 eV were 0.3 eV from measured ones on average, and anion vacancies' 0.5 eV."}, "notes": ["Charges from +1 to −1 were calculated, in a supercell of 76 atoms whose images lie 10.5 Å apart. There, at one k-point, VASP relaxed ten defect structures with PBEsol, and then, with r²SCAN, the best at each charge that the defect held. A relaxation stops, often at its first step in the second functional, once it is predicted to gain under 4 meV more in the first or 8 meV in the second, and that gain is counted. One that runs out of steps may have up to 50 meV left. The size correction (after Kumagai and Oba) uses a static permittivity of 5.5 to 6.1 by axis.", "This Sr has its usual valence at a charge of +1, so at −1 the last electrons may be trapped on the host's atoms beside it. Only the nearest neighbours are listed, so longer bonds may be left out.", "The remaining notes are on the crystal's structure and ground state.", "The gap in r²SCAN is typically 20 to 30% too narrow, by our tests."], "caution": "Some of these results are doubtful; see the notes after them.", "values": {"host_band_gap_eV": 7.64, "stable_charges": [1, -1], "transition_levels": [{"charges": "+1/-1", "above_valence_band_eV": 5.77, "below_conduction_band_eV": 1.88}]}, "structure": {"cell": {"a": 7.441, "c": 10.164}, "sites": [["K", "4e", 0, 0, 0.1737], ["Sr", "2c", 0, 0.5, 0.25], ["P", "8g", 0.1586, 0.2193, 0.5338], ["O", "8g", 0.0535, 0.8045, 0.5651], ["O", "8g", 0.1134, 0.6926, 0.0415], ["O", "8g", 0.1887, 0.7521, 0.3369]], "relaxed_in": "r²SCAN", "starting_structure": "a measured one from the Crystallography Open Database"}, "ground_state": {"method": "r²SCAN", "program": "our DFT code", "energy_above_hull_meV_per_atom": 0, "magnetic_order": "none"}, "notes_on_the_results": {"notes": ["VASP then ran HSE06 on three of the defect's structures and on the perfect cell, with the atoms held. Those are the states that were stable in r²SCAN or might become so, and the hybrid hasn't tested any other charge. The valence-band top is the perfect cell's highest level, moved by r²SCAN's step from its k-point to the true top, and the gap of 7.6 eV is HSE06's by our DFT code.", "As the Fermi level rises through the gap, the defect's charge goes from +1 to −1. (+1/−1) lies 5.77 eV above the valence-band top and 1.88 eV below the conduction-band bottom. It takes more than one electron at once (negative U), and there the charge 0 lies 1.22 eV higher.", "Counting from the valence-band top, the study from r²SCAN's energies, in the same gap, has (+1/−1) at 5.67 eV.", "At a charge of +1, it has 10 O at 2.63 to 3.25 Å, where K had 10 O at 2.78 to 3.28 Å. At a charge of −1, it has 9 O at 2.54 to 3.34 Å, where K had 10 O at 2.78 to 3.28 Å, and one P atom has moved 1.5 Å off its site.", "HSE06 often makes so wide a gap too narrow, by a few tenths of an eV or, in the widest, by over 2 eV, so levels may lie further from one edge or both than is given, and one just inside the true gap may be missed."]}, "run_times": {"this_property": ["Our DFT code, r²SCAN single point (19 atoms, 45 k-points): 7 s on 4 vCPUs (Intel Xeon).", "Our DFT code, HSE06 single point with band energies (19 atoms, 16 k-points, bands at 1 k-point): 42 s on 16 vCPUs (Intel Xeon).", "Our DFT code, r²SCAN single point with band energies (19 atoms, 4×4×4 k-mesh, bands at 4 k-points): 13 s on 4 vCPUs (Intel Xeon).", "Our DFT code, r²SCAN DFPT Γ-point phonons, permittivity and Born charges with their ground state (19 atoms, 45 k-points): 7.2 min on 16 vCPUs (Intel Xeon).", "pydefect, finite-size charge corrections, 11 runs: 2 to 3 s each on 4 vCPUs (AMD EPYC), summing to 23 s.", "Its runs, timed or not, include those on the perfect crystal, and the semilocal search for the defect's structures."]}}